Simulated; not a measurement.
{"formula": "VRh2Al3", "space_group": "P4/mmm", "property": "relaxed structure and formation energy", "method": {"name": "r²SCAN", "program": "dft", "known_error": "On magnetic metals in our tests, it missed measured formation enthalpies by 0.08 eV per atom and volumes by 2% on average. Its competing phases and elements may have used any of our builds. Put on one zero, their energies agreed within 0.13 meV per atom in nine of ten, but about one magnetic run in fifty ended in another state."}, "notes": ["A learned potential took the relaxation's first steps, and DFT finished it. No distortion of lower symmetry was looked for, except any that an order of spins or orbitals brings, so the crystal may be unstable against one.", "In our tests the cohesive energies of 22 transition metals missed by 0.4 eV per atom on average, and a compound carries its elements' errors in proportion.", "The states at the Fermi level are averaged over about 0.1 eV.", "A label such as Al1 counts that element's sites, in the structure's order.", "The formation energy is relative to bcc V, fcc Rh and fcc Al.", "Our list of phases has no other structure of this formula, so none was compared."], "caution": "Some of these results are doubtful; see the notes after them.", "structure": {"cell": {"a": 2.977, "c": 9.275}, "sites": [["V", "1a", 0, 0, 0], ["Rh", "2g", 0, 0, 0.3385], ["Al", "1d", 0.5, 0.5, 0.5], ["Al", "2h", 0.5, 0.5, 0.1792]], "relaxed_in": "r²SCAN", "before_relaxation": {"source": "a calculated one from the Alexandria database", "space_group": "P4/mmm", "cell": {"a": 2.942, "c": 9.614}, "sites": [["V", "1a", 0, 0, 0], ["Rh", "2g", 0, 0, 0.3407], ["Al", "1d", 0.5, 0.5, 0.5], ["Al", "2h", 0.5, 0.5, 0.1811]]}}, "values": {"formation_energy_eV_per_atom": -0.842, "energy_above_hull_meV_per_atom": 53, "cohesive_energy_eV_per_atom": 5.23, "band_gap_eV": 0.0, "states_at_fermi_level_per_eV_per_atom": 0.5, "unenhanced_sommerfeld_coefficient_mJ_per_K2_per_mol_of_atoms": 1.18, "density_g_per_cm3": 6.82, "volume_Å3_per_atom": 13.7, "magnetic_order": "antiferromagnetic", "kind_of_order_is_decided_in_this_method": true, "net_moment_μB_per_formula_unit": 0.0, "dimensions_of_bonding": 3, "is_polar": false, "nearest_neighbours_Å": {"Rh–Al": 2.57, "V–Al": 2.68}, "neighbours": {"V": "8 Al at 2.68 Å, 4 V at 2.98 Å and 2 Rh at 3.14 Å", "Rh": "8 Al (4 at 2.57 and 4 at 2.58 Å), 5 Rh (4 at 2.98 and 1 at 3.00 Å) and 1 V at 3.14 Å", "Al1": "8 Rh at 2.58 Å and 6 Al (2 at 2.97 and 4 at 2.98 Å)", "Al2": "4 Rh at 2.57 Å, 4 V at 2.68 Å and 5 Al (1 at 2.97 and 4 at 2.98 Å)"}, "lowest_mixture_of_other_formulas": [{"formula": "RhAl", "space_group": "Pm-3m", "share_of_atoms": 0.667, "formation_energy_eV_per_atom": -1.167, "structure_is_from": "the Materials Project"}, {"formula": "VAl", "space_group": "P2_1/m", "share_of_atoms": 0.333, "formation_energy_eV_per_atom": -0.351, "structure_is_from": "OQMD"}], "energy_above_that_mixture_meV_per_atom": 53}, "notes_on_the_results": {"notes": ["The hull is built from a list of measured and predicted phases of these elements, in the same method. Most of those were relaxed by a learned potential and then loosely by DFT, which in a few left the potential's cell as it was. Where a further search of such a phase's structure and magnetic order ended lower and lowers the hull, that result counts.", "Only some starts reach its moments, and DFT often gives such a metal moments that the real one lacks, so this one's may not be real."]}, "run_times": {"relaxation_and_ground_state": ["The learned potential PET-OMat, first guess at the structure, which DFT may not use (6 atoms): 10 s on 4 vCPUs (AMD EPYC).", "r²SCAN single point, 20 runs: from 5 s (6 atoms, 432 k-points, light settings) to 26 s (12 atoms, 200 k-points, spin-polarised, light settings) on 4 vCPUs (AMD EPYC), summing to 4.3 min.", "r²SCAN single point (12 atoms, 576 k-points, spin-polarised): 10 s on 16 vCPUs (AMD EPYC).", "r²SCAN relaxation (6 atoms, 486 k-points, 5 steps): 11 s on 4 vCPUs (AMD EPYC).", "r²SCAN relaxation, 3 runs (spin-polarised, 6 steps): from 9 s to 11 s (both of those: 6 atoms, 486 k-points) on 16 vCPUs (AMD EPYC), summing to 31 s.", "r²SCAN single point with band energies (12 atoms, 576 k-points, bands at 157 k-points, spin-polarised): 13 s on 16 vCPUs (AMD EPYC).", "Together these used 33 vCPU-minutes."]}}